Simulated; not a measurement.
{"formula": "Gd(SeO4)Cl", "space_group": "C2/m", "property": "Mössbauer parameters", "of": {"nucleus": "155Gd"}, "method": {"name": "r²SCAN", "program": "dft", "known_error": "In our tests its isomer shifts missed 17 measured ones by 0.02 mm/s on average, of a range of 0.7."}, "notes": ["The parameters are for atoms at rest. Velocities are for the γ ray of 86.5 keV. The coupling is eQVzz, for the ground level's tabulated quadrupole moment Q of +1270 mb (Stone, IAEA, INDC(NDS)-0833, 2021).", "The isomer shift is against a source in SmPd₃, from the density at the nucleus by a straight line that is fitted to the measured shifts of 17 sites. Thirteen of those sites are in closely related silicides, and none is in an oxide. In our tests on three metals, Vzz was 0.4 to 1.6 times the measured one.", "Spin–orbit coupling is left out, which can move the gradients at and beside Gd. In our tests it moved some heavy elements' by next to nothing, and Bi's in Bi₂Se₃ by over half.", "The gradients are those of the magnetic state, whose order, uneven filling of the orbitals or slight distortion can give a site a gradient or an asymmetry that the structure's symmetry forbids.", "The remaining notes are on the crystal's structure and ground state.", "The gap in r²SCAN is typically 20 to 30% too narrow, by our tests.", "r²SCAN can choose the wrong magnetic order, or give one to a crystal that really has none."], "caution": "The crystal's structure or ground state is in some doubt; see the notes after the results.", "values": {"sites": {"Gd": {"isomer_shift_mm_per_s": 0.61, "quadrupole_coupling_mm_per_s": -0.73, "Vzz_1e21_V_per_m2": -1.67, "asymmetry": 0.73, "Vzz_axis": "at 44° to its shortest bond (to O)"}}}, "structure": {"cell": {"a": 9.983, "b": 7.155, "c": 6.672, "beta": 104.46}, "sites": [["Gd", "4i", 0.2233, 0, 0.1293], ["Se", "4i", 0.364, 0, 0.7318], ["Cl", "4i", 0.0214, 0, 0.7647], ["O", "4i", 0.2777, 0, 0.492], ["O", "4i", 0.4706, 0, 0.2422], ["O", "8j", 0.1856, 0.3235, 0.14]], "relaxed_in": "r²SCAN", "starting_structure": "a calculated one from the Open Quantum Materials Database"}, "ground_state": {"method": "r²SCAN", "program": "dft", "energy_above_hull_meV_per_atom": 0, "magnetic_order": "ferromagnetic", "kind_of_order_is_decided_in_this_method": false}, "notes_on_the_results": {"notes": ["No hyperfine field is given, since in our tests at Eu and Gd its contact part was 3 to 8 times the whole measured field.", "The remaining notes are on the crystal's structure and ground state.", "The magnetic order is undecided, since the lowest states are too close to rank with confidence.", "The gap depends on the order: in r²SCAN and on the same k-points, another state, with opposed spins and no net moment, has a gap that is 0.10 eV wider."]}, "run_times": {"this_property": ["r²SCAN single point with electric field gradients (14 atoms, 180 k-points, spin-polarised): 34 s on 16 vCPUs (Intel Xeon)."]}}